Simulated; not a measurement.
{"formula": "InAl3Sb4", "space_group": "P-43m", "property": "vacancy", "of": {"defect": "In vacancy", "charge": 0}, "method": {"name": "r²SCAN+rVV10 supercell, relaxed in a fixed cell", "program": "dft", "known_error": "In 25 pure metals the vacancy's energy was 0.3 eV from the measured one on average and up to 1.1 eV off, and five vacancies other than O's in compounds with a gap were 0.2 to 1.1 eV too low; no alloy or metallic compound was checked, and of magnetic compounds only two oxides, whose O vacancies were 0.3 and 0.9 eV too high."}, "notes": ["It is in a supercell of 64 atoms that repeats every 12.5 Å.", "In the compound the chemical potential of In is at most its element's, and wherever it is lower, the vacancy costs less by as much.", "This functional tends to spread holes that may really be localised, with a distortion and a deep level, and no starting structure was made to localise a single one.", "Only the neutral defect was calculated, though in a crystal with a gap a charged one may cost less.", "The values leave out spin–orbit coupling.", "The remaining notes are on the crystal's structure and ground state.", "Without spin–orbit coupling, a narrow gap in r²SCAN+rVV10 of a compound of Sb, Te, Hg or Tl can be too wide as well as too narrow.", "With spin–orbit coupling a gap in r²SCAN+rVV10 is usually too narrow, so it needn't be nearer the real one than the gap without."], "caution": "Some of these results are doubtful; see the notes after them.", "values": {"formation_energy_with_its_atom_put_in_its_element_eV": 3.02, "the_same_with_no_atom_moved_eV": 3.48, "element_as": "fcc In (space group Fm-3m)", "change_of_net_moment_muB": 1.1}, "structure": {"cell": {"a": 6.245}, "sites": [["In", "1a", 0, 0, 0], ["Al", "3c", 0, 0.5, 0.5], ["Sb", "4e", 0.2582, 0.2582, 0.2582]], "relaxed_in": "r²SCAN+rVV10", "starting_structure": "an ordered model of a disordered alloy, made by putting other elements into a structure from the Materials Project or the Crystallography Open Database and relaxing it with the learned potential PET-OMat"}, "ground_state": {"method": "r²SCAN+rVV10", "program": "dft", "energy_above_hull_meV_per_atom": 6, "magnetic_order": "none"}, "notes_on_the_results": {"notes": ["The energy with no atom moved is rough, since it adds the gain by relaxing as found on the relaxation's coarser k-points.", "Relaxing moves the nearest atoms: 4 Sb by 0.36 Å inwards.", "The crystal's gap in r²SCAN+rVV10 is 1.18 eV, and the vacancy leaves 3.0 holes in the valence band or near it. Electrons or holes crowd the band of so small a cell, and an estimate of that, 0.03 eV, has been taken off the energy.", "The final run's finer k-points raised the vacancy's energy by 0.28 eV, which is included. A learned potential (PET-OMat) gave DFT its first guess, and found no other low minimum by pushing the atoms around this vacancy. From the undistorted crystal, DFT reached the same energy. A further starting structure for DFT had a new bond between two of the vacancy's anions. That gave no clearly lower form."]}, "run_times": {"this_property": ["The learned potential PET-OMat, relaxations of a supercell with a vacancy (63 atoms, 1 defect position): 28 s on 16 vCPUs (AMD EPYC).", "r²SCAN+rVV10 relaxation in a fixed cell, 7 runs (4 k-points): from 17 s (63 atoms, 4 steps) to 52 s (63 atoms, 8 steps) on 16 vCPUs (AMD EPYC), summing to 3.4 min.", "r²SCAN+rVV10 single point, 8 runs (63 atoms, spin-polarised): from 20 s (4 k-points) to 65 s (3×3×3 k-mesh) on 16 vCPUs (AMD EPYC), summing to 4.0 min.", "r²SCAN+rVV10 single point (8 atoms, 6×6×6 k-mesh): 9 s on 4 vCPUs (AMD EPYC).", "Together these used 2.1 vCPU-hours.", "Its runs, timed or not, include those on the perfect crystal, but not any shared ones behind its element's energy."]}}